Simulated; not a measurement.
{"formula": "Sr2ZnNbO6", "space_group": "P2_1/c", "property": "electric field gradients and quadrupole couplings", "method": {"name": "r²SCAN", "program": "dft", "known_error": "In our tests on 74 crystals, none a known magnet or with a U, 83 quadrupole couplings lay typically 10% from the measured ones, but small ones can be far off, and in four salts with nearly degenerate d orbitals Fe's Mössbauer splittings were mostly 1.6 to 3 times too large."}, "notes": ["The gradients are those of the magnetic state, whose order, uneven filling of the orbitals or slight distortion can give a site a gradient or an asymmetry that the structure's symmetry forbids.", "The remaining notes are on the crystal's structure and ground state.", "r²SCAN can give a metal moments that are too large, or that the real one lacks, and can choose the wrong order."], "caution": "Some of these results are doubtful; see the notes after them.", "values": {"sites": null}, "structure": {"cell": {"a": 5.644, "b": 5.613, "c": 9.745, "beta": 125.4}, "sites": [["Sr", "4e", 0.247, 0.0139, 0.7494], ["Zn", "2a", 0, 0, 0], ["Nb", "2d", 0.5, 0, 0.5], ["O", "4e", 0.209, 0.2265, 0.4743], ["O", "4e", 0.2484, 0.7336, 0.474], ["O", "4e", 0.3038, 0.0049, 0.254]], "relaxed_in": "r²SCAN", "starting_structure": "a calculated one from the Alexandria database"}, "ground_state": {"method": "r²SCAN", "program": "dft", "energy_above_hull_meV_per_atom": 69, "magnetic_order": "ferromagnetic"}, "notes_on_the_results": {"notes": ["The gradients are for atoms at rest. Vzz is the tensor's principal value of largest size, in 10²¹ V/m², and η its asymmetry. C_Q is the size of eQVzz/h, for ⁹³Nb, which has spin 9/2 and Q = −320 mb (Stone, IAEA, INDC(NDS)-0833, 2021). A site's number counts its element's sites in the structure's order. None is given as a value, since a gradient at Nb didn't settle.", "The gradient at Nb didn't settle, since its Vzz of about −0.57 changes by 0.19 on a coarser mesh of k-points.", "Vzz at other sites: Sr −3.02, Zn −0.22, O1 +5.38, O2 +5.33, O3 +5.44. Vzz at Zn is unsure, since it changes much with the k-points.", "At another element's site that isn't called unsure, a coarser mesh of k-points may change the gradient by up to a quarter, or by 0.04 × 10²¹ V/m² where it is small.", "The remaining notes are on the crystal's structure and ground state.", "The crystal's carriers and moments are those of holes in its anions' p bands. A functional without exact exchange spreads such holes too far, and so can a hybrid on the same symmetric structure. A real crystal would probably trap them, on single anions or in bonds between two, and not be a magnetic metal."]}, "run_times": {"this_property": ["r²SCAN single point with electric field gradients, 2 runs (20 atoms, spin-polarised): 56 s (350 k-points) and 1.7 min (720 k-points) on 16 vCPUs (AMD EPYC)."]}}